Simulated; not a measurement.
{"formula": "Li3LaAs2", "space_group": "P-3m1", "property": "spin–orbit splittings at the band edges", "method": {"name": "r²SCAN with spin–orbit coupling", "program": "dft", "known_error": "In our tests on 11 semiconductors with no atom heavier than tellurium, r²SCAN's split-off energies were typically 5% under the measured ones (in Carrier and Wei, arXiv:cond-mat/0403409), while its gaps are usually too narrow, and its spin splittings have had only one test against measurement (Sakano et al., arXiv:1205.3005)."}, "notes": ["The bands, and so the gap, were made self-consistent with spin–orbit coupling, with no atom moved.", "The crystal has an inversion, which with time reversal keeps every level twofold, so no band's spins are split."], "values": {"r²SCAN_gap_without_the_coupling_eV": 0.81, "r²SCAN_gap_with_the_coupling_eV": 0.75, "valence_top_at": "Γ", "conduction_bottom_at": "L", "valence_split_off_energy_eV": 0.27, "valence_spin_splitting_meV": 0, "valence_spin_splitting_coefficient_α_eV_Å": 0, "conduction_spin_splitting_meV": 0, "conduction_spin_splitting_coefficient_α_eV_Å": 0}, "structure": {"cell": {"a": 4.348, "c": 7.061}, "sites": [["Li", "1a", 0, 0, 0], ["Li", "2d", "1/3", "2/3", 0.1385], ["La", "1b", 0, 0, 0.5], ["As", "2d", "1/3", "2/3", 0.7608]], "relaxed_in": "r²SCAN", "starting_structure": "a calculated one from the Materials Project"}, "ground_state": {"method": "r²SCAN", "program": "dft", "energy_above_hull_meV_per_atom": 0, "magnetic_order": "none"}, "notes_on_the_results": {"notes": ["Without the coupling, the valence edge at Γ has three levels within 79 meV. With it, the second pair of levels there lies 52 meV lower than the first, and the third 299 meV lower. That fits one threefold level which the crystal field has split, with a split-off energy of 266 meV, though the levels' orbitals weren't examined.", "Without the coupling, the conduction edge isn't a threefold level that lies clear of the other bands, so it gets no split-off energy.", "The remaining notes are on the crystal's structure and ground state.", "At its size, the gap in r²SCAN is typically 20 to 40% too narrow, by our tests, and can be under half the real one."]}, "run_times": {"this_property": ["r²SCAN+SOC single point with band energies (6 atoms, 144 k-points, with a search for the band edges over many further k-points): 5 s on 16 vCPUs (AMD EPYC)."]}}